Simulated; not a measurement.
{"formula": "BaAgAuTe2", "space_group": "Cmme", "property": "electric field gradients and quadrupole couplings", "method": {"name": "r²SCAN+rVV10", "program": "dft", "known_error": "These runs use's own PAW data, which differ from the ground state's."}, "notes": ["The gradients are for atoms at rest. Vzz is the tensor's principal value of largest size. A coupling is the size of eQVzz/h, for the isotope's tabulated quadrupole moment Q (Stone, IAEA, INDC(NDS)-0833, 2021).", "Spin–orbit coupling is left out, which can move the gradients at and beside Au and Te. In our tests it moved some heavy elements' by next to nothing, and Bi's in Bi₂Se₃ by over half.", "The remaining notes are on the crystal's structure and ground state.", "r²SCAN+rVV10 puts Cu's and Ag's filled d levels too high, so such a compound's gap is typically 0.6 to 1.1 eV too narrow, and can close."], "caution": "Some of these results are doubtful; see the notes after them.", "structure": {"cell": {"a": 6.243, "b": 15.348, "c": 6.204}, "sites": [["Ag", "4a", 0.25, 0, 0], ["Ba", "4g", 0, 0.25, 0.2598], ["Au", "4d", 0, 0, 0.5], ["Te", "8m", 0, 0.1314, 0.7621]], "relaxed_in": "r²SCAN+rVV10", "starting_structure": "a calculated one from the Alexandria database"}, "values": {"sites": {"Ag": {"Vzz_1e21_V_per_m2": 2.08, "asymmetry": 0.94}, "Ba": {"Vzz_1e21_V_per_m2": 2.45, "asymmetry": 0.98, "isotope": "137Ba", "quadrupole_coupling_size_MHz": 14.0, "highest_NQR_line_MHz": 8.05}, "Au": {"Vzz_1e21_V_per_m2": -35.8, "asymmetry": 0.51, "Vzz_axis": "towards a neighbouring Te", "isotope": "197Au", "quadrupole_coupling_size_MHz": 473, "highest_NQR_line_MHz": 247}, "Te": {"Vzz_1e21_V_per_m2": 22.1, "asymmetry": 0.86}}}, "ground_state": {"method": "r²SCAN+rVV10", "program": "dft", "energy_above_hull_meV_per_atom": 93, "magnetic_order": "none"}, "notes_on_the_results": {"notes": ["By Löwdin's projections in the DFT code, Au's d orbitals hold 9.77 electrons, and dxy + dx²−y² − (dxz + dyz)/2 − dz² is +0.14, with z along the axis of Vzz. These counts move charge from anions to cations, so they compare only between sites with like neighbours, and to about 0.03 electron. A positive imbalance makes Vzz more positive, but uneven p orbitals, which aren't counted, often outweigh it.", "The gradient at Au is less sure than the known error says. Those of linear gold(I) were 11 to 38% too small, and those of square-planar gold(III) up to 1.9 mm/s off, most of all where the measured one is near zero.", "Where the asymmetry is near 1, Vzz's sign and axis say little."]}, "run_times": {"this_property": ["r²SCAN+rVV10 single point with electric field gradients (10 atoms, 144 k-points): 54 s on 4 vCPUs (Intel Xeon).", "r²SCAN+rVV10 single point (10 atoms, 144 k-points): 43 s on 4 vCPUs (Intel Xeon).", "Together these used 6.5 vCPU-minutes."]}}